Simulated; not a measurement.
{"formula": "BaSrHfZrO6", "space_group": "P2_1", "property": "Seebeck coefficient against doping and temperature", "of": {"carriers": "electrons"}, "method": {"name": "Boltzmann equation at a constant relaxation time, on HSE06's bands with spin–orbit coupling, as our own script fitted them to its levels and r²SCAN's", "program": "The DFT code and BoltzTraP2 26.3.1", "known_error": "In our only tests with gaps over 1 eV in r²SCAN, on three oxides and TiCoSb, whose gaps reach 2.2 eV, it fell short of all 14 measured coefficients, typically by a third."}, "notes": ["BoltzTraP2 interpolated the bands from 379 k-points that symmetry leaves distinct, and misses further points near the edges by about 2 meV.", "Each mass is that of one parabolic band with as many electrons and the same conductivity or Seebeck coefficient.", "The values without an axis are for grains of all orientations side by side. In so low a symmetry the axes are the conductivity's principal ones, which are found anew at each doping and temperature.", "While one sign of carrier conducts, the coefficient depends on how the relaxation time changes with energy, and not on its length. The second set of values has scattering in proportion to the density of states, which in doped crystals missed measurements by more, nearly always falling short, and sometimes had the wrong sign.", "Doping only moves the Fermi level in the static crystal's bands, which is crude at 10²¹ per cm³. Phonon drag and polarons are left out, and whether the crystal can be so doped or so heated isn't calculated.", "The remaining notes are on the crystal's structure and ground state.", "The gap in r²SCAN is typically 20 to 30% too narrow, by our tests."], "caution": "Some of these results are doubtful; see the notes after them.", "structure": {"cell": {"a": 5.881, "b": 5.869, "c": 8.274, "beta": 90.02}, "sites": [["Ba", "2a", 0.2453, 0, 0.0001], ["Sr", "2a", 0.2508, 0.9831, 0.4999], ["Hf", "2a", 0.2495, 0.4947, 0.2545], ["Zr", "2a", 0.2494, 0.4946, 0.7454], ["O", "2a", 0.0105, 0.7582, 0.7702], ["O", "2a", 0.0123, 0.7567, 0.2298], ["O", "2a", 0.186, 0.504, 0.4993], ["O", "2a", 0.293, 0.4949, 0.0012], ["O", "2a", 0.4876, 0.2353, 0.286], ["O", "2a", 0.4898, 0.2335, 0.714]], "relaxed_in": "r²SCAN", "starting_structure": "a calculated one from the Materials Project"}, "values": {"net_doping_per_cm3": [1e+18, 1e+19, 1e+20, 1e+21], "seebeck_coefficient_microvolt_per_K": {"300 K": [-471, -281, -133, -50], "600 K": [-604, -408, -228, -95], "900 K": [-680, -482, -292, -133]}, "seebeck_coefficient_with_scattering_by_density_of_states_microvolt_per_K": {"300 K": [-388, -199, -64, -24], "600 K": [-504, -308, -138, -48], "900 K": [-578, -382, -198, -74]}, "seebeck_coefficient_by_axis_microvolt_per_K": {"best conducting": {"300 K": [-464, -272, -124, -49], "600 K": [-594, -398, -219, -94], "900 K": [-671, -474, -285, -131]}, "second": {"300 K": [-466, -275, -126, -50], "600 K": [-596, -400, -221, -95], "900 K": [-673, -476, -286, -132]}, "third": {"300 K": [-512, -322, -166, -51], "600 K": [-643, -446, -256, -98], "900 K": [-705, -507, -312, -139]}}, "conductivity_over_relaxation_time_1e18_per_ohm_m_s": {"300 K": [0.046, 0.45, 4.2, 40], "600 K": [0.042, 0.42, 4.1, 39], "900 K": [0.041, 0.41, 4.0, 38]}, "conductivity_over_relaxation_time_by_axis_1e18_per_ohm_m_s": {"best conducting": {"300 K": [0.062, 0.61, 5.4, 45], "600 K": [0.053, 0.53, 5.0, 44], "900 K": [0.049, 0.48, 4.7, 43]}, "second": {"300 K": [0.056, 0.55, 5.0, 42], "600 K": [0.049, 0.49, 4.7, 42], "900 K": [0.045, 0.45, 4.4, 41]}, "third": {"300 K": [0.019, 0.19, 2.4, 32], "600 K": [0.025, 0.25, 2.7, 31], "900 K": [0.028, 0.28, 2.9, 30]}}, "fermi_level_above_the_conduction_band_bottom_eV": {"300 K": [-0.07, -0.01, 0.08, 0.29], "600 K": [-0.21, -0.09, 0.05, 0.27], "900 K": [-0.38, -0.2, -0.01, 0.25]}, "conductivity_mass_in_electron_masses": {"300 K": [0.62, 0.62, 0.67, 0.71], "600 K": [0.67, 0.67, 0.68, 0.72], "900 K": [0.69, 0.7, 0.7, 0.74]}, "seebeck_mass_in_electron_masses": {"300 K": [0.84, 0.87, 1.1, 1.7], "600 K": [1.2, 1.2, 1.3, 1.7], "900 K": [1.4, 1.4, 1.5, 1.7]}, "highest_power_factor_over_relaxation_time_1e10_W_per_m_K2_s": {"300 K": 10, "600 K": 35, "900 K": 68}, "doping_at_that_power_factor_per_cm3": {"300 K": 7e+20, "600 K": 1e+21, "900 K": 1e+21}, "seebeck_coefficient_at_that_power_factor_microvolt_per_K": {"300 K": -63, "600 K": -97, "900 K": -133}, "with_a_coefficient_of_at_least_100_microvolt_per_K": {"highest_power_factor_over_relaxation_time_1e10_W_per_m_K2_s": {"300 K": 8.7, "600 K": 35}, "doping_at_that_power_factor_per_cm3": {"300 K": 2e+20, "600 K": 9e+20}, "seebeck_coefficient_at_that_power_factor_microvolt_per_K": {"300 K": -101, "600 K": -100}}, "gap_of_these_bands_eV": 5.17}, "ground_state": {"method": "r²SCAN", "program": "dft", "energy_above_hull_meV_per_atom": 12, "magnetic_order": "none"}, "notes_on_the_results": {"notes": ["The bands are r²SCAN's, corrected by a fit to HSE06's own levels at 38 k-points. Near the edges the fit misses a point that is left out of it by about 2 meV, on average.", "The bands have a gap of 5.17 eV, against a gap of 4.17 eV in r²SCAN with spin–orbit coupling.", "Within 0.3 eV of their bottom, the conduction bands have minima at Γ (one valley), at Γ (one valley, 0.06 eV higher), at Γ (one valley, 0.18 eV higher) and at the zone-boundary point k = (0, 0, 0.5) (one valley, in one spin–orbit branch, 0.21 eV higher). Here k is in the reciprocal axes of the conventional cell. Near the valence band's top the fit misses one of HSE06's own levels by 48 meV. Valleys with a barrier of under 15 meV between them count as one. Where the coupling parts the spins, a valley that is named for a point may lie beside it.", "The highest power factor is sought among the dopings of 10¹⁷ to 10²¹ per cm³ that give the coefficient the carriers' own sign, and leave the Fermi level within 0.5 eV of the gap. At 900 K it is still rising at one of those limits. At 300 and 600 K its coefficient is under 100 μV/K in size, so the carriers' own conduction of heat would leave a poor thermoelectric.", "The remaining notes are on the crystal's structure and ground state.", "An estimate puts this formula's other structure higher. It rests on a stored DFT result in the DFT code's r²SCAN+rVV10, shifted by a fit to the scale of the DFT code's r²SCAN. Only the shift depends on a structure that a learned potential relaxed."]}, "run_times": {"this_property": ["r²SCAN+SOC single point with band energies, 9 runs (20 atoms, 36 k-points): from 27 s (bands at 5 k-points) to 2.9 min (bands at 69 k-points) on 16 vCPUs, summing to 16 min.", "Gaussian-process model of a hybrid's correction to the bands, 3 runs: 2 to 6 s each on 4 vCPUs (AMD EPYC), summing to 13 s.", "HSE06+SOC single point with band energies, 4 runs (20 atoms, 18 k-points, light settings): from 1.8 min to 2.6 min (both of those: bands at 9 k-points) on 32 vCPUs, summing to 9.4 min.", "BoltzTraP2, band interpolation and Boltzmann transport (20 atoms, 40 bands, 379 irreducible k-points): 15 s on 4 vCPUs (Intel Xeon).", "BoltzTraP2, band interpolation and search for valleys (20 atoms, 40 bands, 379 irreducible k-points): 6 s on 4 vCPUs (AMD EPYC).", "Together these used 9.4 vCPU-hours."]}}